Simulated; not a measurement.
{"formula": "Cs2Mn2Cl7", "space_group": "Cmmm", "property": "relaxed structure and formation energy", "method": {"name": "r²SCAN+U+rVV10 (U = 1.7 eV on Mn)", "program": "dft", "known_error": "On oxides and halides with a U in our tests, it missed measured formation enthalpies by 0.03 eV per atom and volumes by 2% on average. Its competing phases and elements may have used any of our builds. Put on one zero, their energies agreed within 0.13 meV per atom in nine of ten, but about one magnetic run in fifty ended in another state."}, "notes": ["The hull is built from a list of measured and predicted phases of these elements, in the same method. Most of those were relaxed by a learned potential and then loosely by DFT, which in a few left the potential's cell as it was.", "The energies of the metals with a U, and of O₂, F₂ and Cl₂, each have a shift that is fitted to measured formation enthalpies.", "The states at the Fermi level are averaged over about 0.1 eV.", "A label such as Cl1 counts that element's sites, in the structure's order.", "The formation energy is relative to bcc Cs, Mn's fitted energy and Cl₂'s fitted energy.", "r²SCAN+U+rVV10 can choose the wrong magnetic order, or give one to a crystal that really has none."], "caution": "Some of these results are doubtful; see the notes after them.", "values": {"formation_energy_eV_per_atom": -1.718, "energy_above_hull_meV_per_atom": 103, "band_gap_eV": 0.0, "states_at_fermi_level_per_eV_per_atom": 0.07, "unenhanced_sommerfeld_coefficient_mJ_per_K2_per_mol_of_atoms": 0.17, "density_g_per_cm3": 3.13, "volume_Å3_per_atom": 30.13, "magnetic_order": "antiferromagnetic", "kind_of_order_is_decided_in_this_method": true, "net_moment_μB_per_formula_unit": 0.0, "dimensions_of_bonding": 3, "is_polar": false, "nearest_neighbours_Å": {"Mn–Cl": 2.3, "Cs–Cl": 3.72}, "neighbours": {"Cs": "12 Cl at 3.72 to 4.09 Å", "Mn": "5 Cl (2 at 2.30, 2 at 2.39 and 1 at 2.47 Å) [MnCl₅ square pyramid]", "Cl1": "2 Mn at 2.47 Å (180° apart) and 4 Cs at 3.86 Å", "Cl2": "2 Mn at 2.39 Å (168° apart) and 2 Cs at 4.09 Å", "Cl3": "1 Mn at 2.30 Å and 4 Cs (2 at 3.72 and 2 at 3.76 Å)"}, "lowest_mixture_of_other_formulas": [{"formula": "Cs2MnCl6", "space_group": "Fm-3m", "share_of_atoms": 0.409, "formation_energy_eV_per_atom": -1.705, "structure_is_from": "the Materials Project"}, {"formula": "CsMnCl3", "space_group": "R-3m", "share_of_atoms": 0.379, "formation_energy_eV_per_atom": -1.982, "structure_is_from": "the Materials Project"}, {"formula": "CsMn4Cl9", "space_group": "I4_1/a", "share_of_atoms": 0.212, "formation_energy_eV_per_atom": -1.759, "structure_is_from": "the Materials Project"}], "energy_above_that_mixture_meV_per_atom": 103}, "structure": {"cell": {"a": 9.172, "b": 15.201, "c": 4.755}, "sites": [["Cs", "4i", 0, 0.2998, 0], ["Mn", "4h", 0.2305, 0, 0.5], ["Cl", "2c", 0.5, 0, 0.5], ["Cl", "4g", 0.2025, 0, 0], ["Cl", "8q", 0.1989, 0.1503, 0.5]], "relaxed_in": "r²SCAN+U+rVV10 (U = 1.7 eV on Mn)", "before_relaxation": {"source": "a calculated one from the Alexandria database", "space_group": "Cmmm", "cell": {"a": 9.66, "b": 15.412, "c": 4.807}, "sites": [["Cs", "4i", 0, 0.2947, 0], ["Mn", "4h", 0.2425, 0, 0.5], ["Cl", "2c", 0.5, 0, 0.5], ["Cl", "4g", 0.2197, 0, 0], ["Cl", "8q", 0.2044, 0.1467, 0.5]]}}, "notes_on_the_results": {"notes": ["DFT reaches this structure both by itself and after a learned potential has taken the relaxation's first steps. No distortion of lower symmetry was looked for, except any that an order of spins or orbitals brings, so the crystal may be unstable against one.", "Through its 5 Cl, Mn shares corners with 3 Mn (Mn–Cl–Mn 168 to 180°). That count leaves out Cs.", "Another structure of this formula, one from Alexandria in space group C2/m, lies 55 meV per atom below the crystal. That structure has a formation energy of −1.773 eV per atom and 27.4 Å³ per atom, and is listed with 11 atoms in its primitive cell. On its own mesh of k-points, that structure's gap is 0.4 eV in r²SCAN+U+rVV10 (a full calculation may find another magnetic order, and a gap that differs by about 1 eV).", "Occupations of the d shells' natural orbitals, out of 1 for each spin, with U = 1.7 eV on Mn: Mn, majority 1.00 × 3, 0.99, 0.81 and minority 0.18, 0.09, 0.06 × 2, 0.04.", "The electrons with a U may settle in several states, and this is the lowest that a search found in this cell.", "Its electrons could fill whole bands, but these overlap the next by at least 1.65 eV.", "The crystal comes out as a metal with its U, which suits insulators: a U favours moments, and an order of charges or orbitals that would open a gap can be missed."]}, "run_times": {"relaxation_and_ground_state": ["The learned potential PET-OMat, first guess at the structure, which DFT may not use (11 atoms): 11 s on 4 vCPUs (Intel Xeon).", "r²SCAN+U+rVV10 single point, 7 runs (spin-polarised): from 8 s (11 atoms, 32 k-points) to 40 s (11 atoms, 288 k-points) on 4 vCPUs, summing to 2.1 min.", "r²SCAN+U+rVV10 search for the lowest filling of the orbitals, 3 runs (spin-polarised, light settings): from 24 s (22 atoms, 6 k-points) to 70 s (11 atoms, 9 k-points) on 4 vCPUs (Intel Xeon 6975P-C), summing to 2.2 min.", "r²SCAN+U+rVV10 relaxation, 2 runs (11 atoms, spin-polarised): 40 s (54 k-points, 5 steps) and 91 s (120 k-points, 7 steps) on 4 vCPUs (Intel Xeon).", "r²SCAN+U+rVV10 single point, 15 runs (spin-polarised): from 8 s (11 atoms, 105 k-points, light settings) to 47 s (22 atoms, 144 k-points) on 16 vCPUs (Intel Xeon), summing to 4.3 min.", "r²SCAN+U+rVV10 single point with band energies (22 atoms, 144 k-points, bands at 96 k-points, spin-polarised): 53 s on 16 vCPUs (AMD EPYC).", "Together these used 1.8 vCPU-hours."]}}